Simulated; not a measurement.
{"title": "HCl adding across the Si–O back bond of (*O)(*Si)(*SiCl)SiCl, on Si(100)-(2×1), with one Cl on each dimer atom", "sort": "addition across a back bond", "process": "chemical etching, by neutral molecules or atoms in a vacuum, with no ions, light or solvent", "equation": "(*O)(*Si)(*SiCl)SiCl + HCl(g) → (*Si)(*SiCl)SiCl₂···*OH", "notation": "A star marks an atom that is bound to the rest of the solid, a dot a dangling bond, and (g) one molecule or atom in the gas.", "surface": "Si(100)-(2×1), with one Cl on each dimer atom. An O atom was put into one of the reacting atom's bonds to the solid.", "molecules": ["HCl, hydrogen chloride"], "series": [{"series": "A molecule breaks one of a surface atom's bonds (the proton's relay: none; the surface: Si(100)-(2×1), with one Cl on each dimer atom; the site: 1; the bond: to *O (a back bond); the atom's end groups: Cl; the atom's bonds to the solid: 3; the O atoms in its back bonds: 1)", "what_changes": "the etchant", "here": "HCl"}, {"series": "A molecule breaks one of a surface atom's bonds (the etchant: HCl; the proton's relay: none; the surface: Si(100)-(2×1), with one Cl on each dimer atom; the site: 1; the atom's end groups: Cl; the atom's bonds to the solid: 3; the O atoms in its back bonds: 1; the kind of bond: one to the solid)", "what_changes": "the bond", "here": "to *O (a back bond)"}, {"series": "A molecule breaks one of a surface atom's bonds (the etchant: HCl; the proton's relay: none; the surface: Si(100)-(2×1), with one Cl on each dimer atom; the site: 1; the bond: to *O (a back bond); the atom's end groups: Cl; the atom's bonds to the solid: 3)", "what_changes": "the O atoms in its back bonds", "here": "1"}, {"series": "A molecule breaks one of a surface atom's bonds (the etchant: HX; the proton's relay: none; the surface: Si(100)-(2×1), with one X on each dimer atom; the site: 1; the bond: to *O (a back bond); the atom's end groups: X; the atom's bonds to the solid: 3; the O atoms in its back bonds: 1)", "what_changes": "the halogen X", "here": "Cl"}], "method": {"slab": "The slab was cut from the bulk crystal, with 7 atomic layers and an H-capped back. The lowest 2 layers and their H are held. For this record DFT relaxed all but the 32 held atoms of the slab's 81 (Si₅₆H₁₆OCl₈), in a periodic cell of 10.87 by 10.87 Å at 90° (1.18 nm²) that is 27.5 Å high. The cell's sides and the held atoms' places were set beforehand, with our DFT code, another plane-wave PAW code.", "dft": "Plane-wave PAW DFT in VASP 6.6.1, with a cutoff of 500 eV, a 2×2 mesh of k-points shifted from Γ by 0.5 and 0.5 of a step, Gaussian smearing of 0.01 eV and a dipole correction. Each gas is one molecule in a box, at the same cutoff. The PAW datasets are VASP's Cl_h, H_GW, O_GW_new and Si, whose projectors are applied in real space on slabs. Structures were converged on r²SCAN+rVV10's own forces, to 0.03 eV/Å unless a doubt says otherwise, by our optimiser, in which a learned potential only chooses the next point. Each energy is then a single point from a fresh start, with its total moment held at a whole number. Where a closed shell on a slab had orbitals that polarise easily, or a narrow gap, a start with opposed moments was tried too, and a triplet if that won, if the gap was narrow or, in r²SCAN+rVV10, if one atom had filled and empty levels close together. A molecule with a small gap was tried at other total moments. Other methods began from r²SCAN+rVV10's moments, and on a slab kept an open shell's total. The lowest state is given, and that search can miss a lower one. The values in HSE06-D3(BJ), rev-vdW-DF2 and RPBE are such single points on r²SCAN+rVV10's structures, and not those methods' own minima or saddles. RPBE has no dispersion term, so can put a state that dispersion binds, as it does a large adsorbed molecule, far too high. Short launches in RPBE start each run, seed its spins, and print the charges of r²SCAN+rVV10's orbitals, which they then hold still. Their energies and forces, of which VASP can warn, aren't used. HSE06's exact exchange is on VASP's coarser grid (PRECFOCK = Fast), which by an estimate puts about 1% of such cases off by 0.02 to 0.05 eV, or over 10% of a small value.", "search": "Paths were searched with the potential PET-MAD (PET-MAD-S 1.6, learned from r²SCAN without spin), with D3(BJ) added. From 1 choice of reacting atoms it relaxed 98 poses with the bonds half made, tried to climb from 5 of them to saddles, and drove the bonds from 10 other starts, and found 14 paths, repeats included. 5 of the lowest paths were then tried in DFT. The record gives one that runs downhill from the gas if there is one, and otherwise the lowest, preferring those without side reactions. Each saddle has a negative curvature in DFT, and was followed down on both sides. A lower path, or another reaction altogether, may exist. Any barrier between the gas and the path's start wasn't searched for in DFT. Beside those counts, a second search from 23 new starts, with another learned potential, offered DFT two further paths. The lowest product was also sought by a second search, from new starts.", "clusters": "A value “on a cluster” is the slab's in HSE06-D3(BJ), plus the named method's less HSE06-D3(BJ)'s on H10Cl2OSi4, which is cut from each structure around the reacting atoms, with H on its 9 cut bonds. A gas is its own cluster. Those runs are PySCF's, all-electron and scalar-relativistic (X2C), with density fitting and no counterpoise correction. The functionals are in x2c-TZVPPall with added diffuse functions, and the VV10 and rVV10 terms are evaluated on densities that were converged without them. CCSD(T) is on restricted Hartree–Fock orbitals in x2c-TZVPPall, with a frozen core, and without the empty natural orbitals that MP2 and HSE06 hardly fill. MP2 adds those orbitals and the step to x2c-QZVPPall with diffuse functions, without extrapolating. Whatever the cluster leaves out, such as most of a molecule's binding by dispersion, stays the hybrid's. As a test of the cut, the change from r²SCAN+rVV10 to HSE06-D3(BJ) in the barrier differs by 0.01 eV between cluster and slab, or 1% of that value. In six steps of deposition, ωB97M-V's values on a cluster lay a mean 0.07 eV (6%) from its values on the whole slab in our DFT code, mostly binding more, and 0.19 eV (25%) for one adsorption.", "zero_point_terms": "They are harmonic, from the vibrations of 8 atoms at and around the reacting bonds, with all the others held. DFT's are from central differences of 0.03 Å, which soften the turning of an X–H, so that a free H₂'s or HF's reads up to about 200i cm⁻¹. "}, "known_errors": ["Where 17 saddles from the same search were set against experiments, mostly for small molecules on silicon and metals, r²SCAN+rVV10's energy from the gas was off by 0.38 eV on average (70% of their mean size), and too low in 16. Against seven measured activation energies of eliminations from silanes, halodisilanes and germanes in the gas, r²SCAN+rVV10 with zero-point terms was off by 0.18 eV on average (8%), and missed our mark on the changes between like reactions (0.28 eV off, or about 100% of their mean size). On those molecules ωB97M-V (7%) and CCSD(T) (5%) met our marks. The highest step of one atom's removal didn't predict the measured activation energies of eight whole etches of Si and SiO₂, and missed our mark. Three of those, all by halogens or their atoms, had a stage for which no path to a stable product was found, and the other five were off by 0.8 eV on average (about 80%). These checks, and any counts of repeated searches, are from calculations in our DFT code, another code. The quickest 26 of 28 steps that were searched afresh in both codes had the same sort of outcome, though in one a search found only a part of the path. Their r²SCAN+rVV10 barriers and other energies differed by a mean 0.018 eV (under 2%), and by at most 0.05 eV but for two reaction energies (0.13 and 0.28 eV), whose searches probably found different products. The other 2 weren't compared.", "In a random 44 steps with a whole barrier, a harder search from another seed moved that by a mean 0.04 eV (3%), and lowered no highest saddle by over 0.05 eV, but in two it found only a barrier 0.3 or 0.5 eV (5 or 48%) higher. Of eight with a partial or stray path, it lowered one by 1.05 eV (75% of those barriers' mean). Of 11 with no barrier, it gave a saddle in one. ", "Energies are electronic ones, extrapolated to no smearing, with no zero-point, thermal or entropy terms and no spin–orbit coupling. They hold for this slab and coverage, and the slab's size wasn't varied for this case."], "reacting_bonds": {"mechanism_searched": "The reacting Si atom gains Cl, and its O gains H. The learned potential found no product in which those two stay apart, so they may keep a dative bond (···).", "site_and_mechanism": "directly", "bonds_to_form": ["Si49–Cl82", "O81–H83"], "bonds_to_break": ["Cl82–H83"], "bonds_free_to_break_or_stay": ["Si49–O81"]}, "outcome": "One saddle was found on the path.", "values": [{"quantity": "barrier", "definition": "The energy of the saddle less that of the path's start.", "eV": {"r²SCAN+rVV10": 1.26, "CCSD(T) on a cluster": 1.46, "HSE06-D3(BJ)": 1.3, "rev-vdW-DF2": 1.12, "RPBE": 1.85, "ωB97M-V on a cluster": 1.31}, "agreement": "The slab's 3 methods with dispersion span 0.18 eV, or 14% of r²SCAN+rVV10's value.", "zero_point_term_to_add_eV": {"r²SCAN+rVV10": 0.08}}, {"quantity": "saddle's energy from the gas", "definition": "The energy of the saddle less that of the reactants apart. It's negative where the saddle lies below the gas's level.", "eV": {"r²SCAN+rVV10": 1.12, "CCSD(T) on a cluster": 1.32, "HSE06-D3(BJ)": 1.13, "rev-vdW-DF2": 0.97, "RPBE": 1.88, "ωB97M-V on a cluster": 1.17}, "agreement": "The slab's 3 methods with dispersion agree on the sign, and span 0.16 eV, or 14% of r²SCAN+rVV10's value. RPBE, without dispersion, has the same sign as r²SCAN+rVV10.", "zero_point_term_to_add_eV": {"r²SCAN+rVV10": 0.1}}, {"quantity": "reverse barrier", "definition": "The energy of the saddle less that of the path's end.", "eV": {"r²SCAN+rVV10": 0.04, "CCSD(T) on a cluster": 0.04, "HSE06-D3(BJ)": 0.04, "rev-vdW-DF2": 0.04, "RPBE": 0.06, "ωB97M-V on a cluster": 0.03}, "agreement": "The slab's 3 methods with dispersion span 0.00 eV.", "zero_point_term_to_add_eV": {"r²SCAN+rVV10": -0.02}}, {"quantity": "largest rise", "definition": "Each method's own largest rise from one state to a later one, between the reactants and the products, among the states that it calculated. In r²SCAN+rVV10 it's from the path's start to the saddle.", "eV": {"r²SCAN+rVV10": 1.26, "CCSD(T) on a cluster": 1.46, "HSE06-D3(BJ)": 1.3, "rev-vdW-DF2": 1.12, "RPBE": 1.88, "ωB97M-V on a cluster": 1.31}, "agreement": "The slab's 3 methods with dispersion span 0.18 eV, or 14% of r²SCAN+rVV10's value.", "zero_point_term_to_add_eV": {"r²SCAN+rVV10": 0.08}}, {"quantity": "adsorption energy", "definition": "The energy of the path's start less that of the reactants apart. It's negative where the gas binds, before it reacts. Only places near the reacting sites were searched.", "eV": {"r²SCAN+rVV10": -0.15, "CCSD(T) on a cluster": -0.14, "HSE06-D3(BJ)": -0.17, "rev-vdW-DF2": -0.15, "RPBE": 0.03, "ωB97M-V on a cluster": -0.14}, "agreement": "The slab's 3 methods with dispersion agree on the sign, and span 0.02 eV, or 13% of r²SCAN+rVV10's value.", "zero_point_term_to_add_eV": {"r²SCAN+rVV10": 0.02}}, {"quantity": "reaction energy", "definition": "The energy of the path's end less that of the reactants apart. It's negative where the step releases energy. The product is the minimum in which this path ends, and may not be the lowest.", "eV": {"r²SCAN+rVV10": 1.07, "CCSD(T) on a cluster": 1.28, "HSE06-D3(BJ)": 1.09, "rev-vdW-DF2": 0.93, "RPBE": 1.82, "ωB97M-V on a cluster": 1.14}, "agreement": "The slab's 3 methods with dispersion agree on the sign, and span 0.16 eV, or 15% of r²SCAN+rVV10's value. RPBE, without dispersion, has the same sign as r²SCAN+rVV10.", "zero_point_term_to_add_eV": {"r²SCAN+rVV10": 0.13}}, {"quantity": "reaction energy to the lowest product found", "definition": "The same equation's energy, to the lowest product of a separate search over sites and conformers, which a learned potential proposed and DFT relaxed. No path to that product was calculated. This case's series take this value. Its route or site: directly. In it Si49 is bonded to O81, Cl82, Cl73, Si41 and Si52; O81 is bonded to H83, Si48 and Si49; Cl82 is bonded to Si49; H83 is bonded to O81.", "eV": {"r²SCAN+rVV10": 0.96, "HSE06-D3(BJ)": 0.92, "rev-vdW-DF2": 0.82, "RPBE": 1.65}, "agreement": "The slab's 3 methods with dispersion agree on the sign, and span 0.14 eV, or 15% of r²SCAN+rVV10's value. RPBE, without dispersion, has the same sign as r²SCAN+rVV10."}], "rate_constants": {"about": "log₁₀ of rates in s⁻¹ over one saddle at one site, by harmonic transition-state theory. Each takes its method's energies, and r²SCAN+rVV10's quantum vibrations of the atoms that the zero-point terms cover, with those under 50 cm⁻¹ raised to that. The spread is that of the methods with dispersion. It isn't the whole error, since tunnelling, other paths, anharmonic motion and the other atoms' entropy are left out. None is given where a barrier is too low for the theory, or from a molecule that the method binds by under 3kT. They haven't been checked against measurements, and aren't rates of growth or etching.", "tables": [{"of": "From the gas over the saddle. It's for a free site and an ideal gas at 1 Torr, and holds while adsorbed molecules mostly desorb again. None is given where they would mostly fill the site.", "rates": [{"celsius": 25, "log10_per_second": {"r²SCAN+rVV10": -18.0, "CCSD(T) on a cluster": -21.4, "HSE06-D3(BJ)": -18.2, "rev-vdW-DF2": -15.5, "RPBE": -30.9, "ωB97M-V on a cluster": -18.9}, "spread_in_decades": 5.9}, {"celsius": 250, "log10_per_second": {"r²SCAN+rVV10": -9.2, "CCSD(T) on a cluster": -11.2, "HSE06-D3(BJ)": -9.4, "rev-vdW-DF2": -7.8, "RPBE": -16.6, "ωB97M-V on a cluster": -9.7}, "spread_in_decades": 3.4}, {"celsius": 600, "log10_per_second": {"r²SCAN+rVV10": -4.4, "CCSD(T) on a cluster": -5.6, "HSE06-D3(BJ)": -4.5, "rev-vdW-DF2": -3.6, "RPBE": -8.8, "ωB97M-V on a cluster": -4.7}, "spread_in_decades": 2.0}]}, {"of": "From the path's start over the saddle. The molecule can desorb instead, so this doesn't rank gases by how readily they react.", "rates": [{"celsius": 25, "log10_per_second": {"r²SCAN+rVV10": -11.6, "CCSD(T) on a cluster": -14.9, "HSE06-D3(BJ)": -12.2, "rev-vdW-DF2": -9.1, "RPBE": null, "ωB97M-V on a cluster": -12.4}, "spread_in_decades": 5.8}, {"celsius": 250, "log10_per_second": {"r²SCAN+rVV10": null, "CCSD(T) on a cluster": null, "HSE06-D3(BJ)": -2.4, "rev-vdW-DF2": null, "RPBE": null, "ωB97M-V on a cluster": null}}]}]}, "states": {"about": "All of these are r²SCAN+rVV10's, unless a key names another method. An atom's number is its place in the cell, and a bonded neighbour is any atom within about 1.3 times the sum of the covalent radii, which at a saddle can be a mere contact. Energies count from the surface before the step, with any arriving gas far away. An imaginary wavenumber is from DFT's curvature along a direction that the optimiser's model gave, so its size is roughly a lower limit. Stiff vibrations are the harmonic ones above 1300 cm⁻¹, of the atoms around the reacting bonds alone. A slab's gap and edges are those of the whole thin slab at its k-points, surface states and underside included, so they aren't the material's own. Those points omit Γ, so they can overstate even the slab's gap, and serve only to compare states. Where a molecule has no bound empty level, its LUMO is a state of its box. The dipole is the whole cell's, and is positive where its positive end is on top. Bader's charges are left out where their basins were doubtful, and on a slab with covalent bonds between like atoms, where their signs can mislead. Hirshfeld's are on another scale, and are usually several times smaller. ", "in_order": [{"state": "the surface before the step", "is": "a minimum", "lengths_Å": {"Si49–O81": 1.63}, "bonded_neighbours_Å": {"Si49": "O81 1.63, Cl73 2.04, Si41 2.35, Si52 2.41", "O81": "Si49 1.63, Si48 1.65"}, "hirshfeld_charges_e": {"Si49": 0.24, "O81": -0.3}, "gap_eV": {"r²SCAN+rVV10": 1.71, "HSE06-D3(BJ)": 2.16}, "band_edges_from_the_vacuum_eV": {"r²SCAN+rVV10": {"highest_filled": -6.27, "lowest_empty": -4.56}, "HSE06-D3(BJ)": {"highest_filled": -6.61, "lowest_empty": -4.45}}, "dipole_e_Å": -0.66, "angles_deg": {"Si49–O81–Si48": 133}}, {"state": "the arriving gas", "is": "a molecule of HCl", "lengths_Å": {"Cl82–H83": 1.28}, "stiff_vibrations_per_cm": [2979], "bonded_neighbours_Å": {"Cl82": "H83 1.28", "H83": "Cl82 1.28"}, "hirshfeld_charges_e": {"Cl82": -0.11, "H83": 0.11}, "homo_lumo_gap_eV": {"r²SCAN+rVV10": 7.79, "HSE06-D3(BJ)": 8.3}}, {"state": "the path's start", "is": "a minimum", "energy_eV": -0.15, "lengths_Å": {"Si49–Cl82": 5.04, "O81–H83": 4.05, "Cl82–H83": 1.28, "Si49–O81": 1.63}, "stiff_vibrations_per_cm": [2903], "bonded_neighbours_Å": {"Si49": "O81 1.63, Cl73 2.05, Si41 2.35, Si52 2.41", "O81": "Si49 1.63, Si48 1.65", "Cl82": "H83 1.28", "H83": "Cl82 1.28"}, "hirshfeld_charges_e": {"Si49": 0.24, "O81": -0.3, "Cl82": -0.12, "H83": 0.07}, "gap_eV": {"r²SCAN+rVV10": 1.71, "HSE06-D3(BJ)": 2.16}, "dipole_e_Å": -0.85}, {"state": "the saddle", "is": "a saddle", "energy_eV": 1.12, "lengths_Å": {"Si49–Cl82": 2.56, "O81–H83": 1.0, "Cl82–H83": 2.14, "Si49–O81": 1.79}, "angles_deg": {"H83–Cl82–Si49": 55, "O81–Si49–Cl82": 76, "Cl82–H83–O81": 118, "Si49–O81–H83": 100}, "stiff_vibrations_per_cm": [3123], "bonded_neighbours_Å": {"Si49": "O81 1.79, Cl73 2.04, Cl82 2.56, Si52 2.40, Si41 2.43", "O81": "H83 1.00, Si49 1.79, Si48 1.80", "Cl82": "Si49 2.56", "H83": "O81 1.00"}, "hirshfeld_charges_e": {"Si49": 0.23, "O81": -0.18, "Cl82": -0.21, "H83": 0.12}, "gap_eV": {"r²SCAN+rVV10": 1.65, "HSE06-D3(BJ)": 2.11}, "dipole_e_Å": -0.76}, {"state": "the path's end", "is": "a minimum", "energy_eV": 1.07, "lengths_Å": {"Si49–Cl82": 2.26, "O81–H83": 0.99, "Cl82–H83": 2.49, "Si49–O81": 1.82}, "stiff_vibrations_per_cm": [3374], "bonded_neighbours_Å": {"Si49": "O81 1.82, Cl73 2.05, Cl82 2.26, Si52 2.42, Si41 2.55", "O81": "H83 0.99, Si48 1.80, Si49 1.82", "Cl82": "Si49 2.26", "H83": "O81 0.99"}, "hirshfeld_charges_e": {"Si49": 0.23, "O81": -0.18, "Cl82": -0.16, "H83": 0.14}, "gap_eV": {"r²SCAN+rVV10": 1.62, "HSE06-D3(BJ)": 2.06}, "dipole_e_Å": -0.7}]}, "structures": {"about": "Positions in Å of the reacting groups and the atoms that hold them, with the vacuum along +z. The minima and saddles are r²SCAN+rVV10's. The slab is periodic in its plane, so two bonded atoms may be printed a cell apart.", "the path's start": "Si41 4.23 6.77 13.77; Si48 1.24 3.93 13.69; Si49 3.55 5.08 15.25; Si52 5.03 3.19 14.98; Cl73 3.60 5.57 17.24; O81 1.99 4.77 14.90; Cl82 2.80 2.76 19.66; H83 2.90 3.55 18.65", "the saddle": "Si41 4.14 6.67 13.81; Si48 1.20 3.90 13.66; Si49 3.59 4.96 15.45; Si52 5.13 3.17 15.02; Cl73 3.65 6.03 17.19; O81 1.85 4.84 15.04; Cl82 2.77 3.00 16.89; H83 1.51 4.40 15.87", "the path's end": "Si41 4.10 6.59 13.88; Si48 1.20 3.90 13.63; Si49 3.53 4.82 15.62; Si52 5.17 3.16 15.00; Cl73 3.57 6.14 17.19; O81 1.80 4.85 15.03; Cl82 2.86 3.14 16.98; H83 1.23 4.62 15.81"}, "run_times": ["relaxations with the learned potential PET-MAD and D3(BJ) (81 atoms): 84 s on 8 vCPUs (AMD EPYC).", "search for the lowest product with the learned potential PET-MAD and D3(BJ), 2 runs (83 atoms): 227 to 272 s each on 16 vCPUs (AMD EPYC).", "search for the step's paths with the learned potential PET-MAD and D3(BJ) (83 atoms): 1,662 s on 16 vCPUs (AMD EPYC).", "starts for a second search with the learned potential PET-MAD and D3(BJ) (83 atoms): 111 s on 8 vCPUs (Intel Xeon).", "searches for saddles and their ends with a learned potential, and not DFT (83 atoms): 22 s on one shared H100.", "single points on a second search's paths with the learned potential PET-MAD and D3(BJ) (83 atoms): 51 s on 4 vCPUs (AMD EPYC).", "first guesses at the step's saddles with the learned potential PET-MAD and D3(BJ) (83 atoms): 160 s on 16 vCPUs (AMD EPYC).", "relaxations with a learned potential, and not DFT (83 atoms): 17 s on one shared H100.", "checks of the proposed structures with the learned potential PET-MAD and D3(BJ) (83 atoms): 14 s on 8 vCPUs (AMD EPYC).", "single points of a molecule or a capped cluster in HSE06-D3(BJ), ωB97M-V, r²SCAN+rVV10, in a triple-zeta basis, in PySCF, 5 runs (2 to 17 atoms): 6 to 122 s each on 8 vCPUs (AMD EPYC).", "CCSD(T) of a molecule or a capped cluster in a triple-zeta basis, with MP2 in a quadruple-zeta one, in PySCF, 2 runs (2 to 15 atoms): 8 to 199 s each on 8 vCPUs (AMD EPYC).", "CCSD(T) of a molecule or a capped cluster in a triple-zeta basis, with MP2 in a quadruple-zeta one, in PySCF, 3 runs (17 atoms): 309 to 419 s each on 16 vCPUs (AMD EPYC)."]}